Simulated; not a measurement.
{"formula": "Pb3Bi(PO4)3", "space_group": "Cc", "property": "the gap and the moments in a hybrid functional", "method": {"name": "a hybrid functional, starting from the crystal as relaxed in r²SCAN", "program": "dft", "settings": {"hybrid": "r2SCANh"}, "run_in": "r²SCANh", "as_run": ["The DFT code calculated the crystal as relaxed in r²SCAN, with no atom moved, in r²SCANh, which has 10% exact exchange at every range, with the rest of exchange and correlation from r²SCAN."], "in_general": "Bands and any moments are made self-consistent in the hybrid from the ground state's magnetic order, with atoms held and without spin–orbit coupling. The less a crystal screens, the more exact exchange it needs. In our tests against 125 nonmagnetic solids' measured gaps, HSE06 was mostly nearer where PBE0 gave under 5 eV, which averaged 0.5 too wide. PBE0 was nearer above. Beyond 6.5 eV both fell short. The DFT code gives the levels and the moments, and our own scripts find the band edges among them.", "caveats": ["Spin–orbit coupling, which is left out, may narrow this gap. In our tests on 266 insulators with bismuth, pooled over methods from PBE and r²SCAN to hybrids and G₀W₀, it took 0.45 eV off the gap in the median, and up to 1.7.", "The real crystal is cubic, with Pb and Bi mixed on one site. This is an ordered model of it."]}, "notes": ["The DFT code calculated the crystal as relaxed in r²SCAN, with no atom moved, in r²SCANh, which has 10% exact exchange at every range, with the rest of exchange and correlation from r²SCAN."], "values": {"band_gap_by_r²SCANh_in_eV": 5.02}, "structure": {"cell": {"a": 10.427, "b": 14.722, "c": 9.016, "beta": 125.27}, "sites": [["Pb", "4a", 0, 0.0046, 0], ["Pb", "4a", 0.0809, 0.4289, 0.8598], ["Pb", "4a", 0.108, 0.2524, 0.2051], ["Bi", "4a", 0.3319, 0.168, 0.8545], ["P", "4a", 0.2502, 0.3702, 0.6072], ["P", "4a", 0.3135, 0.0618, 0.4823], ["P", "4a", 0.4455, 0.31, 0.2252], ["O", "4a", 0.0451, 0.1255, 0.6933], ["O", "4a", 0.079, 0.3448, 0.4468], ["O", "4a", 0.1569, 0.0768, 0.2985], ["O", "4a", 0.2546, 0.4041, 0.7708], ["O", "4a", 0.2697, 0.3339, 0.0995], ["O", "4a", 0.2885, 0.073, 0.6358], ["O", "4a", 0.305, 0.4453, 0.5376], ["O", "4a", 0.3518, 0.2837, 0.6595], ["O", "4a", 0.3727, 0.0374, -0.0003], ["O", "4a", 0.44, 0.127, 0.5103], ["O", "4a", 0.4686, 0.2116, 0.1837], ["O", "4a", 0.501, 0.3197, 0.4239]], "relaxed_in": "r²SCAN", "starting_structure": "a calculated one from the Materials Project"}, "notes_on_the_results": {"notes": ["Band gap (r²SCANh): 5.02 eV, indirect, from the zone-boundary point k = (1, 0, −0.5) to a point near k = (0.08, 0.5, 0.17). The least direct gap is 5.05 eV, at a point near k = (0.92, 0, −0.53). Spin–orbit coupling, which is left out, may narrow this gap. In our tests on 266 insulators with bismuth, pooled over methods from PBE and r²SCAN to hybrids and G₀W₀, it took 0.45 eV off the gap in the median, and up to 1.7. r²SCAN's own gap is 4.29 eV, and its least direct gap is 4.33 eV. Here k is in the reciprocal axes of the conventional cell."]}, "run_times": {"this_calculation": ["r²SCANh single point with band energies (38 atoms, 2×2×2 k-mesh, bands at 2 k-points): 50 s on 16 vCPUs (AMD EPYC)."]}}